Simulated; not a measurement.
{"formula": "CaFe3O5", "space_group": "Cmcm", "property": "surface energy and band edges", "of": {"face": "(1 3 1)", "termination": "0.5 O (out of FeO), with 0.5 Fe (out of CaFeO2) at 0.25 Å, half a plane of O at 0.72 Å, half a plane of Fe at 0.94 Å, half a plane of O at 1.16 Å, CaFe0.5O2 (out of CaFeO2) at 1.67 Å, FeO0.5 (out of FeO) at 1.86 Å and FeO2 at 2.05 Å beneath it as cut"}, "method": {"name": "r²SCAN+U (U = 2.5 eV on Fe) on a slab", "program": "dft"}, "notes": ["The cut isn't flat, but goes round some atoms.", "The cut breaks 14.9 Fe–O (1.91 to 2.25 Å) and 8.0 Ca–O (2.30 to 2.81 Å) bonds per nm², for the two new faces together.", "The slab is bare and stoichiometric. A learned potential (PET-OMat) chose its cut and starting positions, from which r²SCAN+U relaxed it, with its middle held.", "The remaining notes are on the crystal's structure and ground state.", "In our tests on oxides, the gap in r²SCAN with a U missed measured ones by 0.5 eV on average, and was about as often too wide as too narrow.", "r²SCAN+U can choose the wrong magnetic order, or give one to a crystal that really has none."], "caution": "Some of these results are doubtful; see the notes after them.", "structure": {"cell": {"a": 3.032, "b": 10.109, "c": 12.585}, "sites": [["Ca", "4c", 0, 0.4784, 0.25], ["Fe", "4a", 0, 0, 0], ["Fe", "8f", 0, 0.2669, 0.6101], ["O", "4c", 0, 0.8074, 0.25], ["O", "8f", 0, 0.0969, 0.1357], ["O", "8f", 0, 0.3486, 0.0529]], "relaxed_in": "r²SCAN+U (U = 2.5 eV on Fe)", "starting_structure": "a measured one from the Crystallography Open Database", "slab": {"atoms": 288, "thickness_A": 17.7, "surface_cell": {"a": 6.8, "b": 25.72, "gamma": 83.9}}}, "values": {"surface_energy_J_per_m2": null, "ionisation_energy_eV": null, "electron_affinity_eV": null}, "ground_state": {"method": "r²SCAN+U", "program": "dft", "energy_above_hull_meV_per_atom": 0, "magnetic_order": "antiferromagnetic"}, "notes_on_the_results": {"notes": ["More than 3.5 Å below the face, neighbouring atoms move 0.5 Å against each other as the slab relaxes, so it may no longer be a piece of this crystal. So its figures are unreliable, and none is given as a value.", "In the slab's middle, the orbitals that have a U started from the crystal's own filling. Near its faces they went on from a thinner slab's, which had started from that too. The free atoms were slightly shaken. Some or all of the outer Fe ions ended in another filling than the crystal's. The outer ions' other fillings weren't searched, and one may lie lower.", "The remaining notes are on the crystal's structure and ground state.", "The lowest calculated mixture of competing phases rests on the fitted energy of Fe, with which that metal's compounds are usually off by 0.1 eV for each of its atoms, and seldom by over 0.3. Alloys and other metal-rich compounds of Fe are left out in r²SCAN+U, and one of them might lower the mixture.", "In its magnetic order, a distortion shifts atoms by up to 0.01 Å, which is averaged out in the structure that is given."], "on_the_method": {"known_error": "None applies, since it gives no value."}}, "run_times": {"this_property": ["The learned potential PET-OMat, first guess at the structure, which DFT may not use (36 atoms): 8 s on 4 vCPUs (Intel Xeon).", "The learned potential PET-OMat, screening and relaxations of candidate slabs, 5 runs: from 11 s (at most 96 atoms) to 9.6 min (at most 200 atoms, 11 faces) on 16 vCPUs (AMD EPYC), summing to 19 min.", "r²SCAN+U relaxation in a fixed cell, 9 runs (spin-polarised): from 34 s (36 atoms, 12 k-points, cell with vacuum, 6 steps) to 8.5 min (180 atoms, 6 k-points, cell with vacuum, 6 steps) on 16 vCPUs, summing to 28 min.", "r²SCAN+U relaxation in a fixed cell, 3 runs (3 k-points, spin-polarised, cell with vacuum): from 26 min to 48 min (both of those: 180 atoms, 8 steps) on 32 vCPUs (Intel Xeon), summing to 1.9 h.", "r²SCAN+U single point, 16 runs (spin-polarised): from 10 s (36 atoms, 6 k-points, cell with vacuum) to 9.3 min (180 atoms, 3 k-points, cell with vacuum) on 16 vCPUs, summing to 46 min.", "r²SCAN+U single point with band energies, 4 runs (spin-polarised): from 16 s (36 atoms, 18 k-points, bands at 1 k-point) to 15 min (180 atoms, 6 k-points, bands at 17 k-points, cell with vacuum) on 16 vCPUs, summing to 33 min.", "r²SCAN+U single point with band energies (288 atoms, 3 k-points, bands at 11 k-points, spin-polarised, cell with vacuum): 32 min on 32 vCPUs (Intel Xeon).", "HSE06 single point with band energies, 2 runs (36 atoms, 18 k-points, bands at 2 k-points, spin-polarised): 43 s to 1.9 min each on 16 vCPUs.", "PBEsol+U single point, 2 runs (36 atoms, 10 k-points, spin-polarised): 25 to 44 s each on 4 vCPUs (Intel Xeon).", "PBEsol+U search for the lowest filling of the orbitals (36 atoms, 10 k-points, spin-polarised, light settings): 3.9 min on 4 vCPUs (Intel Xeon).", "HSE06 single point (108 atoms, 2 k-points, spin-polarised, cell with vacuum): 3.4 h on 32 vCPUs (Intel Xeon).", "HSE06 single point, 2 runs (36 atoms, 6 k-points, spin-polarised, cell with vacuum): 28 to 58 min each on 16 vCPUs (Intel Xeon).", "HSE06 single point, with its SCF unconverged (36 atoms, 6 k-points, spin-polarised, cell with vacuum): 7.0 min on 16 vCPUs (Intel Xeon).", "Together these used 246 vCPU-hours.", "These runs were for 5 cuts of its faces together."]}}